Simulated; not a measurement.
{"formula": "Li2Pb3HfS6", "space_group": "C2/m", "property": "effective masses", "method": {"name": "r²SCAN without spin–orbit coupling or phonons, as the bare bands' conductivity masses, averaged over each edge's carriers at 300 K", "program": "The DFT code and BoltzTraP2 26.3.1", "known_error": "Without spin–orbit coupling, masses in compounds of Tl, Pb, Bi, Po or At can be far off, and in our tests on two lead chalcogenides were about four times the measured ones or more."}, "notes": ["A carrier's mass is the harmonic mean over directions.", "The distance to the next band is the least at one k-point, among the states within 0.1 eV of the edge.", "Spin–orbit coupling on its heavy atoms can change the masses markedly.", "Coordinates of k are in the reciprocal axes of the conventional cell.", "The remaining notes are on the crystal's structure and ground state.", "Without spin–orbit coupling, the gap in r²SCAN of a compound of Pb, Bi or Po can be far wider than the real one, as it is in PbTe and Bi₂Te₃.", "With spin–orbit coupling a gap in r²SCAN is usually too narrow, so it needn't be nearer the real one than the gap without."], "caution": "Some of these results are doubtful; see the notes after them.", "values": {"electron_mass_mₑ": 0.83, "electron_masses_by_direction_mₑ": {"at 14° from [101]": 0.59, "at 14° from [10−1]": 0.85, "along b": 1.4}, "electron_density_of_states_mass_mₑ": 2.3, "effective_density_of_conduction_states_at_300_K_per_cm3": 8.7e+19, "conduction_bottom_at": "near k = (0.36, 0.88, −0.39)", "distance_to_the_next_conduction_band_eV": 0.04, "hole_mass_mₑ": 0.32, "hole_masses_by_direction_mₑ": {"at 2° from [101]": 0.22, "at 3° from [10−1]": 0.4, "along b": 0.42}, "hole_density_of_states_mass_mₑ": 0.32, "effective_density_of_valence_states_at_300_K_per_cm3": 4.5e+18, "valence_top_at": "zone-boundary point k = (0, 0, 0.5)", "distance_to_the_next_valence_band_eV": 0.99}, "structure": {"cell": {"a": 6.865, "b": 11.946, "c": 6.944, "beta": 107.63}, "sites": [["Li", "4g", 0, 0.1844, 0], ["Pb", "2c", 0, 0, 0.5], ["Pb", "4h", 0, 0.3328, 0.5], ["Hf", "2b", 0, 0.5, 0], ["S", "4i", 0.2724, 0, 0.2371], ["S", "8j", 0.2306, 0.3465, 0.2079]], "relaxed_in": "r²SCAN", "starting_structure": "a calculated one from the Alexandria database"}, "ground_state": {"method": "r²SCAN", "program": "dft", "energy_above_hull_meV_per_atom": 60, "magnetic_order": "none"}, "notes_on_the_results": {"notes": ["HSE06 puts the conduction bottom at zone-boundary point k = (0, 1, 0), so the electrons' masses may differ from these."]}, "run_times": {"this_property": ["r²SCAN single point with band energies, 6 runs (12 atoms, 36 k-points): from 8 s (bands at 64 k-points) to 28 s (bands at 320 k-points) on 16 vCPUs (Intel Xeon), summing to 1.9 min.", "r²SCAN single point with band energies (12 atoms, 36 k-points, bands at 1 k-point): 9 s on 4 vCPUs (Intel Xeon).", "BoltzTraP2, band interpolation and Boltzmann transport (12 atoms, 4 bands, 698 irreducible k-points): 27 s on 4 vCPUs (AMD EPYC).", "Together these used 32 vCPU-minutes."]}}